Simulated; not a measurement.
{"formula": "TiSnO4", "space_group": "Cm", "property": "point defect", "of": {"defect": "N on O's site", "site": ["O", "2a", 0.7909, 0, 0.4534]}, "method": {"name": "r²SCAN supercell at one k-point, searched from several starting structures in PBEsol, corrected for its size, and set against HSE06's band edges", "program": "VASP 6.6.1, with our DFT code for the band edges and the permittivity, and pydefect 0.10.1 for the correction", "known_error": "Twenty-four acceptors' levels were 0.26 eV from measured ones on average, and mostly too deep; formation energies were 0.5 eV off for Schottky and Frenkel pairs, nearly all in halides, and a like calculation of neutral oxygen vacancies was 0.8 eV off."}, "notes": ["N₂ and O₂ are taken as no richer than at 1000 K and 1 bar, and all else is at 0 K.", "Its structure at a charge of +1 isn't described here, and may differ by bonds that are broken or made. Only the nearest neighbours are listed, so longer bonds may be left out. In such a compound of Ti, HSE06's gap may be too wide as well as too narrow, and the levels' depths err with it. The edges' error also passes into the formation energies of charged states, and of those with a shallow or localised carrier.", "The remaining notes are on the crystal's structure and ground state.", "The gap in r²SCAN is typically 20 to 30% too narrow, by our tests."], "caution": "Some of these results are doubtful; see the notes after them.", "values": {"host_band_gap_eV": 3.67, "stable_charges": null, "transition_levels": [{"charges": "+3/+1", "above_valence_band_eV": null, "below_conduction_band_eV": null}, {"charges": "+1/0", "above_valence_band_eV": null, "below_conduction_band_eV": null}, {"charges": "0/-1", "above_valence_band_eV": 1.77, "below_conduction_band_eV": 1.9}], "formation_energy_with_fermi_level_at_valence_band_top_eV": {"+3": 0.0, "+2": 1.32, "+1": null, "0": 2.86, "-1": 4.64}, "formation_energy_with_fermi_level_in_mid_gap_eV": 2.8, "growth_for_these_energies": {"favours_the_defect": "most", "chemical_potentials_from_elements_at_0_K_eV": {"N": -1.03, "O": -2.8}, "in_equilibrium_with": ["the phases into which the crystal would decompose, in its place", "N₂ gas at 1000 K and 1 bar", "elemental Sn", "solid SnO₂ from the Materials Project"]}, "unpaired_electrons": {"+3": 0, "+1": 0, "0": 1, "-1": 0}, "capture_of_a_carrier": {"charge_before": 0, "captures": "electron", "zero_phonon_line_eV": 1.9, "relaxation_energy_eV": 1.21, "mean_phonon_energy_meV": 56, "huang_rhys_factor": 21.7, "classical_barrier_to_nonradiative_capture_eV": 0.1, "emission_peak_if_radiative_eV": 0.69, "emission_width_at_300_K_eV": 0.69}}, "structure": {"cell": {"a": 9.078, "b": 6.603, "c": 7.346, "beta": 112.33}, "sites": [["Ti", "2a", 0, 0, 0], ["Ti", "2a", 0.02, 0, 0.5073], ["Ti", "2a", 0.3414, 0, 0.8175], ["Sn", "2a", 0.343, 0, 0.317], ["Sn", "2a", 0.6761, 0, 0.1499], ["Sn", "2a", 0.6811, 0, 0.6532], ["O", "2a", 0.1153, 0, 0.7772], ["O", "2a", 0.2446, 0, 0.5303], ["O", "2a", 0.4383, 0, 0.1052], ["O", "2a", 0.5667, 0, 0.8463], ["O", "2a", 0.7909, 0, 0.4534], ["O", "2a", 0.9136, 0, 0.1893], ["O", "4b", 0.0144, 0.297, 0.4802], ["O", "4b", 0.1692, 0.1922, 0.1442], ["O", "4b", 0.351, 0.3019, 0.829]], "relaxed_in": "r²SCAN", "starting_structure": "a calculated one from the Materials Project"}, "ground_state": {"method": "r²SCAN", "program": "our DFT code", "energy_above_hull_meV_per_atom": 34, "magnetic_order": "none"}, "notes_on_the_results": {"notes": ["Charges from +3 to −1 were calculated, in a supercell of 90 atoms whose images lie 9.9 Å apart. There, at one mean-value k-point, away from Γ, VASP relaxed 18 defect structures with PBEsol, and then, with r²SCAN, the best at each charge that the defect held. A relaxation stops, often at its first step in the second functional, once it is predicted to gain under 4 meV more in the first or 8 meV in the second, and that gain is counted. One that runs out of steps may have up to 50 meV left. The size correction (after Kumagai and Oba) uses a static permittivity of 19 to 59 by axis. Of three sites it is on the one that is lowest at a charge of −1, by 0.00 and 0.13 eV in PBEsol. Its other charges were started only there, and on another site its levels may differ. Of the nine sites that O has, only three were calculated.", "Aligned by the mean electrostatic potential, HSE06's valence-band top lies 0.76 eV below r²SCAN's, and its conduction-band bottom 0.50 eV above r²SCAN's, whose gap is 2.41 eV with the supercell's settings. These values leave out spin–orbit coupling, which hardly changes the ground state's gap. Unless it is said below, a deep level stays put while those edges move, so its depth changes by that edge's shift.", "At a charge of −1, it has 1 Ti at 1.85 Å and 2 Sn at 2.04 Å, where O had 1 Ti at 1.96 Å and 2 Sn at 2.07 Å. At a charge of 0, with one unpaired electron and 76% of the atoms' spin on one N, it has 1 Ti at 2.06 Å and 2 Sn at 2.10 Å, where O had 1 Ti at 1.96 Å and 2 Sn at 2.07 Å. At a charge of +3, it has 1 O at 1.23 Å, 1 Ti at 2.01 Å and 1 Sn at 2.06 Å, where O had 1 Ti at 1.96 Å and 2 Sn at 2.07 Å (of which 1 Sn is now 3.91 Å away), and lies 1.6 Å off the site.", "These energies put the crystal 34 meV per atom above its competing phases of other formulas, so it is taken as level with them, which narrows the chemical potentials' range or fixes them.", "At a charge of 0 the defect can capture an electron from the conduction-band bottom, which frees 1.90 eV. The atoms then move, by 2.2 amu^½ Å in mass-weighted distance, and give 1.21 eV to phonons, so the emission peaks at 0.69 eV. Of that relaxation, 0.32 eV is the correction for the cell's size, mostly for the ions' polarisation beyond it. The motion and its forces are only those within the cell. By the forces that set off that motion, the phonons' mean energy is 56 meV, and so the Huang–Rhys factor is 22. That makes the band 0.61 eV wide at half its height in the cold, and 0.69 eV at 300 K. The two states' parabolas cross 0.10 eV up, which is the classical barrier to capture without light. Any error in HSE06's gap passes into these energies. Stiff modes rule the phonons' mean energy, so the Huang–Rhys factor is a lower bound. The electron is taken from its band's edge, though by this method it first traps itself in this crystal, by 0.29 eV, which would lower the zero-phonon line by as much. In our tests in GaN, this method's emission peaks were 0.15 to 0.9 eV too low.", "The closed shell at a charge of +1 came out unstable beside a stable open one, from whose structure it wasn't started. So a lower form or spin of it may have been missed, and its energy and levels aren't settled.", "These numbers aren't settled, and are only for information. The charges that came out stable are +3, 0 and −1. With the Fermi level at the valence-band top, the formation energy came out at 3.48 eV at a charge of +1. Counted from the valence-band top, the runs put the level (+3/0) at 0.96 eV.", "The remaining notes are on the crystal's structure and ground state.", "Another structure of this formula, one from the Materials Project in space group Cmmm, lies 9 meV per atom below the crystal."]}, "run_times": {"this_property": ["Our DFT code, r²SCAN single point (18 atoms, 48 k-points): 13 s on 4 vCPUs (AMD EPYC).", "Our DFT code, HSE06 single point (18 atoms, 48 k-points): 56 s on 16 vCPUs (AMD EPYC).", "Our DFT code, r²SCAN single point with band energies (18 atoms, 100 k-points, bands at 4 k-points): 22 s on 4 vCPUs (AMD EPYC).", "Our DFT code, r²SCAN DFPT Γ-point phonons, permittivity and Born charges with their ground state (18 atoms, 75 k-points, further k-points of its own for the field's response): 65 s on 16 vCPUs (AMD EPYC).", "pydefect, finite-size charge corrections, 21 runs: 2 to 3 s each on 4 vCPUs (AMD EPYC), summing to 46 s.", "Its runs, timed or not, include those on the perfect crystal, and any on an element, but not those behind its hull of competing phases."]}}